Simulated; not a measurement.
{"step": "SiHF2* → SiF2* + H*", "face": "ZrSi₂(021)", "about": "Part of a network of reactions for the thermal atomic layer deposition of ZrSi2 on itself. The slab was cut from the crystal at rev-vdW-DF2's lattice (a = 3.698, b = 14.789, c = 3.674 Å), and is 8.9 Å thick, with its lowest 56% of atoms held and Si outermost. In rev-vdW-DF2 it had the lowest surface energy, by only 2.8%, of 36 endings of 9 low-index faces that aren't polar, each in its smallest cell, at chemical potentials midway between those of the film's equilibria with its two neighbouring solids. In rev-vdW-DF2's tests of this slab with Cl, CO and an adatom, a finer k-mesh than the energies' moved an energy of adsorption by up to 0.02 eV (1.3%), a wider cell (where the site was the same) by 0.03 eV (2.3%), and more held layers by 0.10 eV (7.1%), where the percentages are of those energies' mean size. By rev-vdW-DF2's static energies this ending would take up more Si even at the film's Si-poor limit, so a lone fragment here binds to a face that would probably be partly covered.", "method": "Plane-wave PAW DFT in our DFT code. rev-vdW-DF2 made the structures and vibrations, from starts that learned potentials proposed, and r²SCAN+rVV10, optB88-vdW and RPBE are single points on those structures. optB88-vdW is close kin to rev-vdW-DF2, so their agreement shows little, and RPBE has no dispersion, so it binds large fragments too weakly. A star marks what is adsorbed. Each fragment is alone in its cell on a clean face, where a film that grows is crowded and rough. Energies are electronic, with no zero-point energy unless they say so. The slab is Zr18Si36, with its lowest 30 atoms held, in a cell of 0.92 nm² by 25 Å, with a dipole correction. Its k-mesh is 2×2 shifted for structures and 3×3 for energies, which are extrapolated from a Gaussian smearing of 0.2 eV. Each energy had a search for lower electronic states. rev-vdW-DF2's also tested for a magnet, and the other methods have spin only where it found one. Wavenumbers are with the slab held still, so by the reduced mass the stretch of a bond to one of its atoms is too low, by up to about half where that atom is much the lighter. Reactants and products are each at their lowest found, and apart, from runs that aren't among those timed here. Atoms count as bonded within 1.22 times the sum of their covalent radii plus 0.1 Å, and hollows of different stacking aren't told apart.", "search": "The learned potential PET-MAD began 18 scans and 40 guesses with the bonds half made, and refined the lowest, which it also tried at 24 other places. Another learned potential climbed from 32 copies of the lowest tops. DFT tried 4 of the lowest paths, and a lower one may exist. Moves between sites and conformers are taken to be faster than the step. One calculator jumped between all these structures, which is the likely cause of any warning on its trajectory's energy.", "known_errors": ["Against 15 barriers of small molecules on Ru, Rh, Ir and NiAl, derived from measurements (three are those of functionals that match molecular beams, one of them RPBE), the mean absolute error was 0.41 eV (46% of the mean size) in rev-vdW-DF2, 0.50 (55%) in r²SCAN+rVV10, 0.35 (39%) in optB88-vdW and 0.16 (18%) in RPBE. On average rev-vdW-DF2 put the 7 from the gas 0.56 eV (77%) too low, the 5 splittings on the surface 0.29 eV (31%) too low and the 3 recombinations 0.28 eV (22%) too high. In rev-vdW-DF2, 29 differences between them of over 0.2 eV (0.87 on average) were 58% off, and 86% had the right sign. So rev-vdW-DF2 missed our pass mark (0.2 eV and 25%, with differences under 50% off and 85% right in sign). RPBE met it. Trends between faces are barely tested. No measured case had a halogen, a precursor or a large ligand, or was on Mo or a silicide.", "A random 162 steps were searched again on PET-MAD alone, about three times as hard and from another seed. In rev-vdW-DF2 its top was over 0.1 eV lower (about 14% of a typical barrier) in 24, and that much higher in 11. Only 10 of the lower ones were converged saddles that lead to the products, and those were at most 0.5 eV lower.", "As a test of the program alone, VASP made r²SCAN+rVV10 single points on the same structures for 1099 steps of smaller fragments without spin. Its barriers differed from our DFT code's by a mean 0.004 eV (0.6% of their mean size), and by at most 0.03."], "outcome": "The top is a saddle that was converged on DFT's forces, with a negative curvature along its mode. DFT relaxations from its two sides gave the structures before and after it. Those could stop at 0.05 eV/Å, so either may be a shelf and no true minimum.", "top_above_the_reactants_eV": {"rev-vdW-DF2": 0.61, "r²SCAN+rVV10": 0.62, "optB88-vdW": 0.68, "RPBE": 0.72, "range": "0.11 eV, 17% of their mean size (0.07 eV without RPBE)"}, "reaction_energy_eV": {"rev-vdW-DF2": -0.37, "r²SCAN+rVV10": -0.47, "optB88-vdW": -0.31, "RPBE": -0.41, "range": "0.16 eV, 41% of their mean size (0.16 eV without RPBE)", "signs": "agree"}, "rates": {"about": "By transition-state theory, at kT/h over the highest in free energy of the top and the two sides, with no tunnelling, diffusion or count of equivalent paths. Where two fragments meet, a constant is per site, and is to be multiplied by both coverages. The adsorbate's atoms vibrate harmonically on a rigid slab, with imaginary modes and those under 50 cm⁻¹ raised to that, which understates the entropy of what is loosely bound.", "°C": [200, 300, 400], "forward": {"rev-vdW-DF2_zero_point_change_to_the_top_eV": -0.11, "rev-vdW-DF2_prefactor_over_the_top_at_300_°C_per_s": "3.3e+12", "log10_rate_constant_per_s": {"rev-vdW-DF2": [7.1, 8.1, 8.8], "r²SCAN+rVV10": [7.0, 8.0, 8.8], "optB88-vdW": [6.4, 7.5, 8.3], "RPBE": [5.9, 7.1, 8.0], "range": [1.2, 1.0, 0.8], "range_without_RPBE": [0.7, 0.6, 0.5]}}, "backward": {"rev-vdW-DF2_zero_point_change_to_the_top_eV": -0.06, "rev-vdW-DF2_prefactor_over_the_top_at_300_°C_per_s": "3.4e+12", "log10_rate_constant_per_s": {"rev-vdW-DF2": [2.7, 4.4, 5.7], "r²SCAN+rVV10": [1.5, 3.5, 4.9], "optB88-vdW": [2.6, 4.4, 5.7], "RPBE": [1.0, 3.1, 4.5], "range": [1.7, 1.3, 1.2], "range_without_RPBE": [1.2, 0.9, 0.8]}}}, "in_rev-vdW-DF2": {"apart": {"SiHF2*": "Si to 1 Si and 1 Zr; H to 1 Zr", "SiF2*": "Si to 2 Si and 1 Zr", "H*": "H to 1 Si and 1 Zr"}, "along_the_path": {"before": {"eV_against_the_top_on_the_structures_mesh": -0.17, "parting_Si2–H3_Å": 1.68, "bonded": "Si to 2 Si and 2 Zr; H to 1 Zr; F to 1 Zr"}, "top": {"eV_against_the_top_on_the_structures_mesh": 0.0, "parting_Si2–H3_Å": 2.13, "bonded": "Si to 2 Si and 2 Zr; H to 1 Zr; F to 1 Zr"}, "after": {"eV_against_the_top_on_the_structures_mesh": -0.17, "parting_Si2–H3_Å": 2.96, "bonded": "Si to 2 Si and 2 Zr; H to 1 Si and 1 Zr"}}, "at_the_top": {"bonds_to_the_slab_Å": {"Si2–Si(s)": [2.31, 2.42], "Si2–Zr(s)": [2.92, 3.07], "H3–Zr(s)": [1.99], "F4–Zr(s)": [2.57]}, "own_bonds_Å": {"F1–Si2": 1.6, "Si2–F4": 1.7}, "bader_charge_e": -0.61, "bader_charges_e": {"F1": -0.85, "Si2": 1.52, "H3": -0.41, "F4": -0.87}, "work_function_eV": {"clean": 4.95, "with_it": 5.24}, "d_band_centre_of_the_bonded_atoms_when_clean_eV": 1.29, "largest_move_of_a_slab_atom_Å": 0.17, "wavenumbers_cm-1": "630i 84 121 144 181 201 301 330 619 626 860 1302", "structure_Å": "F1 0.00 0.00 2.53; Si2 0.38 0.37 1.01; H3 -1.15 -1.01 0.48; F4 1.36 1.73 1.26; Zr(s) -0.27 -1.32 -1.27; Zr(s) 1.86 1.81 -1.26; Si(s) -1.01 1.45 -0.48; Si(s) 2.26 -0.86 0.10"}}, "run_times": ["a search for a fragment's poses with the learned potential PET-MAD (58 atoms): 263 s on 16 vCPUs (AMD EPYC).", "a search for a step's saddles with the learned potential PET-MAD (58 atoms): 260 s on 16 vCPUs (AMD EPYC).", "rev-vdW-DF2 search for a saddle and its ends in our DFT code, with the learned potential PET-MAD choosing the steps, 2 runs (58 atoms): 931 to 985 s each on 16 vCPUs (Intel Xeon).", "rev-vdW-DF2 relaxation of a slab in our DFT code (54 atoms): 18 s on 16 vCPUs (AMD EPYC).", "rev-vdW-DF2 single point on a slab in our DFT code, with a search for lower electronic states, 3 runs (54 to 58 atoms): 11 to 118 s each on 16 vCPUs (AMD EPYC).", "r²SCAN+rVV10 single point on a slab in our DFT code, with a search for lower electronic states, 2 runs (54 to 58 atoms): 61 to 105 s each on 16 vCPUs (AMD EPYC, Intel Xeon).", "optB88-vdW single point on a slab in our DFT code, with a search for lower electronic states, 2 runs (54 to 58 atoms): 26 to 50 s each on 16 vCPUs (AMD EPYC, Intel Xeon).", "RPBE single point on a slab in our DFT code, with a search for lower electronic states, 2 runs (54 to 58 atoms): 15 to 16 s each on 16 vCPUs (AMD EPYC).", "searches for saddles and their ends with a learned potential, and not DFT (58 atoms): 17 s on one shared H100.", "rev-vdW-DF2 force constants of an adsorbate by finite differences in our DFT code (58 atoms): 336 s on 16 vCPUs (Intel Xeon)."]}